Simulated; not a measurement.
{"formula": "Tm2MgSe4", "space_group": "Fd-3m", "property": "surface energy and band edges", "of": {"face": "(1 1 0)", "terminations": ["Se, with Tm at 0.08 Å beneath it as cut", "TmMgSe2, with Se at 1.94 Å beneath it as cut"]}, "method": {"name": "r²SCAN+rVV10 on a slab", "program": "our DFT code"}, "notes": ["The cut breaks 8.6 Tm–Se (2.81 Å) and 2.2 Mg–Se (2.58 Å) bonds per nm², for the two new faces together.", "The slab's two sides differ, so its energy and stress are their means, and any pair of numbers is in the order of the terminations.", "The slab is bare and stoichiometric. A learned potential (PET-OMat) chose its cut.", "The remaining notes are on the crystal's structure and ground state.", "Tm is calculated as trivalent, with its 4f electrons held in the core, so their moment and levels are left out. Its PAW file is pslibrary's, regenerated with an added f projector that was set by agreement with VASP.", "Tm's empty 4f level may really lie below the conduction band, and narrow the gap.", "The gap in r²SCAN+rVV10 is typically 20 to 30% too narrow, by our tests."], "caution": "Some of these results are doubtful; see the notes after them.", "structure": {"origin_choice": 2, "cell": {"a": 11.449}, "sites": [["Tm", "16c", 0, 0, 0], ["Mg", "8b", 0.375, 0.375, 0.375], ["Se", "32e", 0.2449, 0.2449, 0.2449]], "relaxed_in": "r²SCAN+rVV10", "starting_structure": "a calculated one from the Materials Project", "slab": {"atoms": 70, "thickness_A": 20.2, "surface_cell": {"a": 8.1, "b": 11.45, "gamma": 90.0}}}, "values": {"mean_surface_energy_J_per_m2": null, "ionisation_energy_eV": null, "electron_affinity_eV": null}, "ground_state": {"method": "r²SCAN+rVV10", "program": "our DFT code", "energy_above_hull_meV_per_atom": 1, "magnetic_order_without_4f_moments": "none"}, "notes_on_the_results": {"notes": ["As cut, the slab has an electric field inside, from a polar cut or from charge that passes between its sides, and it wasn't relaxed. Another termination of this face needn't have one. Such a field tilts a slab's levels, and makes its energy depend on its thickness. So its figures are unreliable, and none is given as a value.", "The remaining notes are on the crystal's structure and ground state.", "Learned potentials relaxed some other structures of this formula and put them higher, and DFT didn't calculate them, so one may still be lower."], "on_the_method": {"known_error": "None applies, since it gives no value."}}, "run_times": {"this_property": ["The learned potential PET-OMat, first guess at the structure, which DFT may not use (14 atoms): 7 s on 4 vCPUs (Intel Xeon).", "The learned potential PET-OMat, screening and relaxations of candidate slabs, 3 runs (at most 128 atoms): from 66 s (1 face) to 3.9 min (8 faces) on 16 vCPUs (AMD EPYC), summing to 6.5 min.", "Our DFT code, r²SCAN+rVV10 single point, 17 runs: from 16 s (42 atoms, 4 k-points, cell with vacuum) to 9.2 min (70 atoms, 35 k-points, cell with vacuum) on 16 vCPUs (Intel Xeon), summing to 42 min.", "Our DFT code, r²SCAN+rVV10 single point, 3 runs: from 13 s (14 atoms, 36 k-points) to 59 s (28 atoms, 24 k-points) on 4 vCPUs (Intel Xeon), summing to 1.9 min.", "Our DFT code, r²SCAN+rVV10 relaxation in a fixed cell, 6 runs (cell with vacuum): from 37 s (42 atoms, 4 k-points, 6 steps) to 3.9 min (84 atoms, 4 k-points, 9 steps) on 16 vCPUs (Intel Xeon), summing to 11 min.", "Our DFT code, r²SCAN+rVV10 single point with band energies, 3 runs (6 k-points, cell with vacuum): from 2.1 min (70 atoms, bands at 14 k-points) to 6.4 min (84 atoms, bands at 17 k-points) on 16 vCPUs (Intel Xeon), summing to 12 min.", "Our DFT code, r²SCAN+rVV10 single point with band energies (14 atoms, 3×3×3 k-mesh, bands at 1 k-point): 8 s on 4 vCPUs (Intel Xeon).", "Our DFT code, HSE06 single point, 3 runs: from 20 s (14 atoms, 3×3×3 k-mesh) to 1.8 h (42 atoms, 4 k-points, cell with vacuum) on 16 vCPUs (Intel Xeon), summing to 2.8 h.", "Our DFT code, HSE06 single point (56 atoms, 2 k-points, cell with vacuum): 28 min on 32 vCPUs (Intel Xeon).", "Together these used 78 vCPU-hours.", "These runs were for 5 cuts of its faces together."]}}